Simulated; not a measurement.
{"formula": "YSc2Ag", "space_group": "Immm", "property": "orbital make-up of the electronic states", "method": {"name": "r²SCAN, with Löwdin's projections of the states", "program": "our DFT code", "known_error": "In our tests on 61 crystals, our DFT code and VASP agreed within 0.05 eV on a centre and 1 point on a share nine times in ten, but another choice of orbitals often changes a share by 10 to 60% of itself, and typically moves a centre by 0.1 eV, or by 0.3 for an early metal's d and 0.7 for a metal's p."}, "notes": ["Our DFT code projects the states on free atoms' orbitals, made orthogonal by Löwdin's method, and our own script averages over energy, so counts and shares are approximate.", "A shell's centre is the mean energy of the middle 80% of its filled states, over all its element's atoms, and its marks are the means around their 10% and 90% points. Its count includes its share of the bonds, so a formally empty shell has one too.", "Energies are from the Fermi level, and states are counted down to −12 eV, or −17 for Y 4d and Sc 3d. A shell may have gaps between its marks, so its centre is a mean and needn't be a level. Weight in a distant band can pull a mark far out, and the centre too.", "Densities of states are of both spins, and are converged to about 5%, except beside narrow peaks and in dips. Those at the Fermi level are averaged over about 0.1 eV, so beside a steep edge they take in its tail.", "The rest of the states lies in shells that aren't named, such as most elements' outer s, or in no orbital, as between the atoms. Most metals' empty p shells aren't projected on, so their neighbours' counts and shares take in part of that weight.", "The d shells of Y and Sc are wide enough to take in part of the neighbours' states, so their weight in the filled states and at the Fermi level can be too high."], "structure": {"cell": {"a": 3.519, "b": 5.131, "c": 10.876}, "sites": [["Y", "2a", 0, 0, 0], ["Sc", "4j", 0.5, 0, 0.2851], ["Ag", "2c", 0.5, 0.5, 0]], "relaxed_in": "r²SCAN", "starting_structure": "a calculated one from the Alexandria database"}, "values": {"filled_shells": {"Y 4d": {"electrons_per_atom": 2.2, "centre_eV": -1.32, "lower_mark_eV": -4.1, "upper_mark_eV": -0.2}, "Sc 3d": {"electrons_per_atom": 1.8, "centre_eV": -0.85, "lower_mark_eV": -2.9, "upper_mark_eV": -0.1}, "Ag 4d": {"electrons_per_atom": 9.7, "centre_eV": -5.3, "lower_mark_eV": -5.6, "upper_mark_eV": -5.0}}, "states_at_the_fermi_level_per_eV_per_atom": 1.32, "mean_states_per_eV_per_atom_in_ranges_from_the_fermi_level": {"−1.5 to 0 eV": 0.91, "−0.3 to 0 eV": 1.25, "0 to 0.3 eV": 1.11, "0 to 1.5 eV": 1.18}, "shares_at_the_fermi_level_percent": {"Sc 3d": 56, "Y 4d": 26, "Ag 4d": 2, "the rest": 15}, "states_at_the_fermi_level_per_eV_per_atom_of_its_element": {"Y 4d": 1.39, "Sc 3d": 1.49, "Ag 4d": 0.11}}, "ground_state": {"method": "r²SCAN", "program": "our DFT code", "energy_above_hull_meV_per_atom": 62, "magnetic_order": "none"}, "notes_on_the_results": {"notes": ["Within 1.5 eV of the Fermi level the density of states, per eV and atom and averaged over about 0.1 eV, is highest (1.58) at +0.40 eV. Within 1.5 eV of the Fermi level it is lowest (0.41) at −1.40 eV."]}, "run_times": {"this_property": ["Our DFT code, r²SCAN single point with density of states (4 atoms, 11×11×11 k-mesh, 20×20×20 k-mesh for the density of states): 32 s on 16 vCPUs (Intel Xeon)."]}}